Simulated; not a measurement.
{"formula": "AgF", "space_group": "Fm-3m", "property": "point defect", "of": {"defect": "Ag vacancy"}, "method": {"name": "r²SCAN supercell at one k-point, searched from several starting structures in PBEsol, corrected for its size, and set against HSE06's band edges", "program": "VASP 6.6.1, with our DFT code for the band edges and the permittivity, and pydefect 0.10.1 for the correction", "known_error": "This sort of defect wasn't checked systematically, but donors' levels deeper than 0.1 eV were 0.4 eV from measured ones on average, and anion vacancies' 0.6 eV; formation energies were 0.5 eV off for Schottky and Frenkel pairs, nearly all in halides, and a like calculation of neutral oxygen vacancies was 0.8 eV off; those tests had no host whose gap r²SCAN closes."}, "notes": ["The remaining notes are on the crystal's structure and ground state.", "A real form can lie above another if it is made at high pressure or temperature. DFT can also misrank two forms, as r²SCAN puts rutile above anatase, and hcp Co above bcc.", "r²SCAN puts Cu's and Ag's filled d levels too high, so such a compound's gap is typically 1 to 2 eV too narrow, and can close."], "caution": "Some of these results are doubtful; see the notes after them.", "structure": {"cell": {"a": 4.921}, "sites": [["Ag", "4a", 0, 0, 0], ["F", "4b", 0.5, 0.5, 0.5]], "relaxed_in": "r²SCAN", "starting_structure": "a measured one from the Crystallography Open Database"}, "values": {"stable_charges": null, "transition_levels": null, "formation_energy_with_fermi_level_at_valence_band_top_eV": null, "formation_energy_with_fermi_level_in_mid_gap_eV": null}, "ground_state": {"method": "r²SCAN", "program": "our DFT code", "energy_above_hull_meV_per_atom": 20, "magnetic_order": "none"}, "notes_on_the_results": {"notes": ["Charges from +1 to −1 were calculated, in a supercell of 54 atoms whose images lie 10.4 Å apart. There, at one mean-value k-point, away from Γ, VASP relaxed four defect structures with PBEsol, and then, with r²SCAN, the best at each charge that the defect held. A relaxation stops, often at its first step in the second functional, once it is predicted to gain under 4 meV more in the first or 8 meV in the second, and that gain is counted. One that runs out of steps may have up to 50 meV left. The size correction (after Kumagai and Oba) uses a static permittivity of 8.8, from our DFT code's perturbation theory with r²SCAN. That functional gives this crystal next to no gap, so the permittivity is a rough one, from a coarse k-mesh that avoids the points of high symmetry, and with the response to a field in HSE06.", "The band edges are HSE06's, by our DFT code, 1.4 eV apart. Aligned by the mean electrostatic potential, HSE06's valence-band top lies 0.98 eV below r²SCAN's, and its conduction-band bottom 0.48 eV above r²SCAN's, whose bands overlap by 0.10 eV with the supercell's settings. Since its bands meet or nearly do, r²SCAN's edges needn't be the same states as HSE06's, so whatever rests on them is rough. Unless it is said below, a deep level stays put while those edges move, so its depth changes by that edge's shift.", "The defect's levels aren't settled, since at a charge of +1 and −1 the whole cell rearranged. Started from the same rearrangement, the perfect supercell falls by 1.34 eV in PBEsol, so at the search's rough settings the crystal itself isn't stable.", "The remaining notes are on the crystal's structure and ground state.", "The crystal lies 20 meV per atom above another structure of this formula, one from our own calculations in space group P6_3/mmc."]}, "run_times": {"this_property": ["Our DFT code, r²SCAN single point, 2 runs (2 atoms): 4 s (7×7×7 k-mesh) and 6 s (19×19×19 k-mesh) on 4 vCPUs (Intel Xeon).", "Our DFT code, HSE06 single point with band energies (2 atoms, 8×8×8 k-mesh, bands at 1 k-point): 5 s on 16 vCPUs (Intel Xeon).", "Our DFT code, r²SCAN single point with band energies (2 atoms, 9×9×9 k-mesh, bands at 4 k-points): 5 s on 4 vCPUs (Intel Xeon).", "Our DFT code, r²SCAN DFPT permittivity and Born charges with their ground state (2 atoms, 7×7×7 k-mesh): 19 s on 4 vCPUs (Intel Xeon).", "Our DFT code, HSE06 DFPT permittivity and Born charges with their ground state (2 atoms, 7×7×7 k-mesh): 3.5 min on 16 vCPUs (Intel Xeon).", "Our DFT code, r²SCAN DFPT Γ-point phonons with their ground state (2 atoms, 7×7×7 k-mesh): 24 s on 4 vCPUs (Intel Xeon).", "pydefect, finite-size charge corrections, 4 runs: 2 to 3 s each on 4 vCPUs (AMD EPYC), summing to 11 s.", "Its runs, timed or not, include those on the perfect crystal, and any on an element, but not those behind its hull of competing phases."]}}